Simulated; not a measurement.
{"formula": "BaSr(CO3)2", "space_group": "C2/c", "property": "large polarons", "method": {"name": "r²SCAN, by Fröhlich's model and Feynman's solution of it, from the band masses, the Born charges and the vibrations at Γ", "program": "dft", "known_error": "In our tests on six simple semiconductors and halides, the electrons' coupling lay within 20% of the value that follows from measurements in five (listed by Devreese, arXiv:cond-mat/0004497) and was half of it in CuCl (whose measured phonon we took from memory), and holes, edges of d or f bands and compounds of Pb, Bi or Po weren't tested."}, "notes": ["Masses are in electron masses, at the polar phonons' energy from each band edge, and α is the Fröhlich coupling. The model leaves out short-range forces, which can trap a carrier whatever its α.", "Here k is in the reciprocal vectors of the cell that is given.", "The remaining notes are on the crystal's structure and ground state.", "The gap in r²SCAN is typically 20 to 30% too narrow, by our tests."], "values": {"electron_frohlich_coupling": null, "electron_polaron_binding_meV": null, "electron_polaron_mass_m_e": null, "hole_frohlich_coupling": 8.75, "hole_polaron_binding_meV": null, "hole_polaron_mass_m_e": null, "mean_longitudinal_polar_phonon_meV": 45}, "structure": {"cell": {"a": 8.672, "b": 10.243, "c": 7.024, "beta": 111.14}, "sites": [["Ba", "4e", 0, 0.1452, 0.25], ["Sr", "4e", 0, 0.5985, 0.25], ["C", "8f", 0.2475, 0.3802, 0.28], ["O", "8f", 0.1074, 0.3809, 0.1302], ["O", "8f", 0.1711, 0.2266, 0.6656], ["O", "8f", 0.1997, 0.0135, 0.6187]], "relaxed_in": "r²SCAN", "starting_structure": "a calculated one from the Alexandria database"}, "ground_state": {"method": "r²SCAN", "program": "dft", "energy_above_hull_meV_per_atom": 15, "magnetic_order": "none"}, "notes_on_the_results": {"notes": ["ε∞ is 2.64 and ε₀ is 7.41, and 1/ε∞ − 1/ε₀, as a mean over directions, is 0.245. The longitudinal polar modes that screen most lie between 26 and 187 meV. One mean stands for them only roughly.", "Electrons, at Γ: the conductivity mass is 1.0, and α uses ⟨√m⟩² = 1.1. Summed over the polar modes, α is 4.89, and with a mean phonon of 43 meV the length √(ħ/2mω) is 9.0 Å. The polaron is bound by 226 meV, and its mass is 5.8. With the band's anisotropy, the coupling adds to the polaron's mass, to first order, as α = 6.23 would in a round band. By direction and band, the masses run from about 0.60 to 14 or more, so one mass stands for them only roughly. The polaron's mass is unsure, since at so strong a coupling it rises steeply with any error in α, and the carrier may trap itself. None of these numbers for the electrons counts as a value, since in r²SCAN another valley at a point near k = (0.18, 0, −0.25), or a flat stretch of the band, lies within 0.05 eV of their edge, and the model leaves that out.", "Holes, at the zone-boundary point k = (0, 1, 0): the conductivity mass is 3.2, and α uses ⟨√m⟩² = 3.5. Summed over the polar modes, α is 8.75, and with a mean phonon of 44 meV the length √(ħ/2mω) is 5.0 Å. The polaron is bound by 480 meV, and its mass is 210. With the band's anisotropy, the coupling adds to the polaron's mass, to first order, as α = 9.80 would in a round band. By direction and band, the masses run from about 2.2 to 12 or more, so one mass stands for them only roughly. The polaron's binding and mass count as no value, since so strongly coupled a carrier may well trap itself and hop, which a large polaron's model doesn't describe.", "Each band within 0.12 eV of an edge is calculated out to 0.4 Å⁻¹ from it, and interpolated smoothly between the calculated directions. The conductivity mass is from the carriers' mean squared speed in those bands, by Boltzmann's weights. Their kT is set to two fifths of the phonons' energy, so that a parabolic band's current would be carried at that energy.", "For the coupling and the range of masses, a band is taken as a parabola in each direction, which understates α and the polaron's mass where it flattens further out. Where it doesn't reach the phonons' energy, the parabola is fitted where it comes nearest to that, and is rough. In the coupling, a split-off band counts by its Boltzmann factor at 300 K, or is left out if it's over 0.04 eV away and flat in some direction. A polaron's mass is the conductivity mass times the factor that Feynman's whole solution gives for the ellipsoid that best fits its band."]}, "run_times": {"this_property": ["r²SCAN DFPT Γ-point phonons, permittivity and Born charges with their ground state (20 atoms, 36 k-points, further k-points of its own for the field's response): 41 s on 16 vCPUs (Intel Xeon).", "r²SCAN single point with band energies, 2 runs (20 atoms, 36 k-points, bands at 105 k-points): 12 to 16 s each on 16 vCPUs (Intel Xeon).", "r²SCAN single point with band energies, 3 runs (20 atoms, 36 k-points, bands at 11 k-points): 15 to 27 s each on 4 vCPUs (Intel Xeon), summing to 68 s.", "Together these used 23 vCPU-minutes."]}}